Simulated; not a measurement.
{"formula": "Y3Au3Sb4", "space_group": "I-43d", "property": "point defect", "of": {"defect": "interstitial Y"}, "method": {"name": "HSE06 supercell at one k-point, with the atoms held where r²SCAN left them after a search in PBEsol, and corrected for its size", "program": "VASP 6.6.1, with our DFT code for the band gap and the permittivities, and pydefect 0.10.1 for the correction"}, "caution": "Some of these results are doubtful; see the notes after them.", "structure": {"cell": {"a": 9.908}, "sites": [["Y", "12a", 0.375, 0, 0.25], ["Au", "12b", 0.875, 0, 0.25], ["Sb", "16c", 0.0867, 0.0867, 0.0867]], "relaxed_in": "r²SCAN", "starting_structure": "a measured one from the Crystallography Open Database"}, "values": {"host_band_gap_eV": 0.97}, "ground_state": {"method": "r²SCAN", "program": "our DFT code", "energy_above_hull_meV_per_atom": 0, "magnetic_order": "none"}, "notes_on_the_results": {"notes": ["Charges from +3 to −1 were calculated, in a supercell of 60 atoms whose images lie 9.9 Å apart. There, at one mean-value k-point, away from Γ, VASP relaxed 18 defect structures with PBEsol, and then, with r²SCAN, the best at each charge that the defect held. A relaxation stops, often at its first step in the second functional, once it is predicted to gain under 4 meV more in the first or 8 meV in the second, and that gain is counted. One that runs out of steps may have up to 50 meV left. The size correction (after Kumagai and Oba) uses a static permittivity of 31.", "VASP then ran HSE06 on five of the defect's structures and on the perfect cell, with the atoms held. Those are the states that were stable in r²SCAN or might become so, and the hybrid hasn't tested any other charge. The valence-band top is the perfect cell's highest level, moved by r²SCAN's step from its k-point to the true top, and the gap of 1.0 eV is HSE06's by our DFT code. These values leave out spin–orbit coupling, which narrows the ground state's gap by 0.07 eV.", "The study in r²SCAN has these doubts. A separate search, for the crystal's doping limits, found this defect lower, with a formation energy at the valence-band top of 2.49 eV at a charge of +4. So which charges are stable isn't settled, nor is any level or energy that this undercuts. The hybrid ran only on its structures, so a level beside a charge of +4 isn't settled here either.", "A carrier is widely spread in the hybrid. In so small a cell its exchange with itself and the size correction then make its level too deep, so that isn't settled.", "As the Fermi level rises through the gap, the defect's charge seems to go from +3 to +2, then +1, then 0. (+3/+2) isn't settled, and came out 0.74 eV above the valence-band top and 0.23 eV below the conduction-band bottom. (+2/+1) isn't settled, and came out 0.81 eV above the valence-band top and 0.16 eV below the conduction-band bottom. (+1/0) isn't settled, and came out 0.93 eV above the valence-band top and 0.04 eV below the conduction-band bottom. No negative state was found to be stable in the gap (though the crossing (0/−1) lies only 0.37 eV inside the conduction band).", "Counting from the valence-band top, the study from r²SCAN's energies, in the same gap, has (+3/+2) at 0.75 eV; (+2/+1) at 0.79 eV; (+1/0) at 0.91 eV.", "At a charge of +3, with two unpaired electrons and 46% of the atoms' spin on two Y, it has 5 Sb at 2.95 to 3.51 Å, 6 Au at 3.14 to 3.55 Å and 3 Y at 3.27 to 3.32 Å, and one Sb atom has moved 1.9 Å away from it. At a charge of +2, with one unpaired electron and 45% of the atoms' spin on two Y, it has 5 Sb at 3.03 to 3.57 Å, 6 Au at 3.05 to 3.51 Å and 3 Y at 3.28 to 3.35 Å, and one Sb atom has moved 2.0 Å away from it. At a charge of +1, it has 6 Au at 2.97 to 3.56 Å, 5 Sb at 3.07 to 3.62 Å and 3 Y at 3.29 to 3.40 Å, and one Sb atom has moved 2.2 Å away from it. At a charge of 0, with one unpaired electron and 53% of the atoms' spin on two Y, it has 5 Au at 2.94 to 3.47 Å, 4 Sb at 3.14 to 3.51 Å and 3 Y at 3.27 to 3.41 Å, and one Sb atom has moved 2.2 Å away from it.", "At a charge of +2 and 0 a carrier has a wide orbital, which in so small a cell gains up to 0.09 eV too much by exchange with itself, so it may be bound that much less.", "Not every starting structure settled in the search for a distortion that traps an electron at a charge of +1, so a lower state at a charge of 0 may have been missed.", "Each charge's spin was chosen at a k-point that splits degenerate levels, and in PBEsol unless another came close there, so a higher one may be the true one. Only its likeliest places were calculated, so a lower one may have been missed. At a charge of +2, +1 and 0 it has pushed one Sb so far that it may have taken that atom's site, and left that atom as the interstitial. The two may then cost less apart. Only the nearest neighbours are listed, so longer bonds may be left out.", "In r²SCAN another spin lay about as low at a charge of +2 and +1. The hybrid wasn't run with that spin, so such a charge may be more stable than it seems here.", "The remaining notes are on the crystal's structure and ground state.", "Without spin–orbit coupling, a narrow gap in r²SCAN of a compound of Sb, Te, Hg or Tl can be too wide as well as too narrow."], "on_the_method": {"known_error": "This sort of defect wasn't checked systematically, but donors' levels deeper than 0.1 eV were 0.3 eV from measured ones on average, and anion vacancies' 0.5 eV."}}, "run_times": {"this_property": ["Our DFT code, r²SCAN single point (20 atoms, 3×3×3 k-mesh): 10 s on 4 vCPUs (AMD EPYC).", "Our DFT code, HSE06 single point with band energies (20 atoms, 32 k-points, bands at 1 k-point): 2.7 min on 16 vCPUs (AMD EPYC).", "Our DFT code, r²SCAN single point with band energies (20 atoms, 32 k-points, bands at 4 k-points): 15 s on 4 vCPUs (AMD EPYC).", "Our DFT code, r²SCAN DFPT Γ-point phonons, permittivity and Born charges with their ground state (20 atoms, 4×4×4 k-mesh, further k-points of its own for the field's response): 4.9 min on 16 vCPUs (AMD EPYC).", "pydefect, finite-size charge corrections, 26 runs: 2 to 3 s each on 4 vCPUs, summing to 74 s.", "Its runs, timed or not, include those on the perfect crystal, and the semilocal search for the defect's structures."]}}